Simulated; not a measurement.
{"formula": "CaZrSb2", "space_group": "R-3m", "property": "relaxed structure and formation energy", "method": {"name": "r²SCAN+rVV10", "program": "dft"}, "notes": ["A learned potential took the relaxation's first steps, and DFT finished it. No distortion of lower symmetry was looked for, except any that an order of spins or orbitals brings, so the crystal may be unstable against one.", "The values with spin–orbit coupling rest on a further run, with no atom moved. All the others leave it out.", "The hull is built from a list of measured and predicted phases of these elements, in the same method. Most of those were relaxed by a learned potential and then loosely by DFT, which in a few left the potential's cell as it was.", "In our tests the cohesive energies of 22 transition metals missed by 0.4 eV per atom on average, and a compound carries its elements' errors in proportion.", "The states at the Fermi level are averaged over about 0.1 eV.", "Our list of phases has no other structure of this formula, so none was compared."], "values": {"formation_energy_eV_per_atom": -0.996, "energy_above_hull_meV_per_atom": 0, "cohesive_energy_eV_per_atom": 4.44, "band_gap_eV": 0.0, "states_at_fermi_level_per_eV_per_atom": 0.2, "unenhanced_sommerfeld_coefficient_mJ_per_K2_per_mol_of_atoms": 0.47, "density_g_per_cm3": 5.57, "volume_Å3_per_atom": 27.91, "magnetic_order": "none", "formation_energy_with_spin_orbit_eV_per_atom": -0.999, "band_gap_with_spin_orbit_eV": 0.0, "states_at_fermi_level_with_spin_orbit_per_eV_per_atom": 0.2, "dimensions_of_bonding": 3, "is_polar": false, "nearest_neighbours_Å": {"Zr–Sb": 2.94, "Ca–Sb": 3.13}, "neighbours": {"Ca": "6 Sb at 3.13 Å [octahedron, angles 84 to 96°]", "Zr": "6 Sb at 2.94 Å [octahedron]", "Sb": "3 Zr at 2.94 Å and 3 Ca at 3.13 Å"}, "lowest_mixture_of_other_formulas": [{"formula": "Ca5Sb4", "space_group": "Cmce", "share_of_atoms": 0.45, "formation_energy_eV_per_atom": -1.19, "structure_is_by_analogy": true}, {"formula": "ZrSb", "space_group": "P2_13", "share_of_atoms": 0.375, "formation_energy_eV_per_atom": -0.836, "structure_is_from": "the Materials Project"}, {"formula": "Zr5Sb9", "space_group": "P4/n", "share_of_atoms": 0.175, "formation_energy_eV_per_atom": -0.688, "structure_is_by_analogy": true}], "energy_above_that_mixture_meV_per_atom": -26}, "structure": {"cell": {"a": 4.206, "c": 21.864}, "sites": [["Ca", "3a", 0, 0, 0], ["Zr", "3b", 0, 0, 0.5], ["Sb", "6c", 0, 0, 0.2427]], "relaxed_in": "r²SCAN+rVV10", "before_relaxation": {"source": "a calculated one from the Alexandria database", "space_group": "R-3m", "cell": {"a": 4.217, "c": 22.109}, "sites": [["Ca", "3a", 0, 0, 0], ["Zr", "3b", 0, 0, 0.5], ["Sb", "6c", 0, 0, 0.2425]]}}, "notes_on_the_results": {"notes": ["The formation energy is relative to fcc Ca, ω-Zr (lower in r²SCAN+rVV10 than its usual form) and rhombohedral Sb.", "The relaxed crystal is itself among the listed phases, one from Alexandria.", "No moments survive from a start with parallel spins.", "Its electrons could fill whole bands, but these overlap the next by at least 1.00 eV."], "on_the_method": {"known_error": "On compounds with a large volume per atom in our tests, it missed measured formation enthalpies by 0.06 eV per atom and volumes by 1.7% on average. Its competing phases and elements may have used any of our builds. Put on one zero, their energies agreed within 0.13 meV per atom in nine of ten, but about one magnetic run in fifty ended in another state."}}, "run_times": {"relaxation_and_ground_state": ["The learned potential PET-MAD, first guess at the structure, which DFT may not use (4 atoms): 14 s on 4 vCPUs (Intel Xeon).", "r²SCAN+rVV10 single point, 3 runs (4 atoms): from 7 s (338 k-points, light settings) to 9 s (338 k-points, spin-polarised, light settings) on 4 vCPUs (AMD EPYC), summing to 25 s.", "r²SCAN+rVV10 relaxation (4 atoms, 392 k-points, 4 steps): 15 s on 4 vCPUs (AMD EPYC).", "r²SCAN+rVV10 relaxation (4 atoms, 2,048 k-points, 4 steps): 13 s on 16 vCPUs (AMD EPYC).", "r²SCAN+rVV10 single point with band energies (4 atoms, 500 k-points, bands at 213 k-points): 13 s on 4 vCPUs (AMD EPYC).", "r²SCAN+rVV10 single point with density of states (4 atoms, 1,372 k-points): 14 s on 4 vCPUs (AMD EPYC).", "r²SCAN+rVV10+SOC single point with density of states (4 atoms, 1,372 k-points): 14 s on 16 vCPUs (AMD EPYC).", "Together these used 13 vCPU-minutes."]}}